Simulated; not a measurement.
{"formula": "NaBaPdH3", "space_group": "P6_3/mmc", "property": "refractive index and optical absorption", "method": {"name": "r²SCAN by independent particles, moved to HSE06's gap, without excitons, local fields, phonons or spin–orbit coupling", "program": "dft", "known_error": "In our tests on 54 crystals with direct gaps over 1.2 eV, it missed the refractive index measured below the gap by 3% on average, while Abbe numbers were about a quarter too high, and absorption near the edge was often only half the measured."}, "notes": ["The onsets share the error of HSE06's gap. In our tests on nine compounds of Pd, Pt or Ir without moments, none an oxide, fluoride or chloride, HSE06 missed the measured gap by 0.3 eV on average, either way.", "Coordinates of k are in the reciprocal axes of the conventional cell.", "The remaining notes are on the crystal's structure and ground state.", "The gap in r²SCAN is typically 20 to 30% too narrow, by our tests."], "caution": "Some of these results are doubtful; see the notes after them.", "values": {"refractive_index_at_long_wavelengths": 2.3, "electronic_permittivity": 5.31, "refractive_index_at_589_nm": 2.5, "refractive_index_at_589_nm_by_polarisation": {"across c": 2.4, "along c": 2.69}, "birefringence_at_long_wavelengths": 0.227, "birefringence_at_589_nm": 0.294, "abbe_number": null, "onset_of_direct_absorption_at_1_per_μm_eV": 2.89, "onset_above_band_gap_eV": 0.55, "onset_of_direct_absorption_at_10_per_μm_eV": 3.19, "direct_absorption_at_589_nm_per_μm": 0, "efficiency_of_an_ideal_solar_cell_0.5_μm_thick_by_direct_absorption_percent": 4.6}, "structure": {"cell": {"a": 6.066, "c": 6.055}, "sites": [["Na", "2a", 0, 0, 0], ["Ba", "2c", "1/3", "2/3", 0.25], ["Pd", "2d", "1/3", "2/3", 0.75], ["H", "6h", 0.8312, 0.6624, 0.25]], "relaxed_in": "r²SCAN", "starting_structure": "a calculated one from the Materials Project"}, "ground_state": {"method": "r²SCAN", "program": "dft", "energy_above_hull_meV_per_atom": 0, "magnetic_order": "none"}, "notes_on_the_results": {"notes": ["Every transition is moved up by 0.55 eV, which makes the least direct gap 2.76 eV, as in HSE06. The band gap in HSE06 is 2.34 eV, and without phonons nothing is absorbed between the two.", "The transition across r²SCAN's least direct gap, at a point near k = (0.49, 0, 0.39), is forbidden or nearly so: its Kane energy 2|p|²/m is under 0.01 eV. The first transition at that point whose mean Kane energy is 1 eV or more lies 1.01 eV higher.", "Some polarisation reaches 1 per μm at 2.88 eV, and at 3.17 eV all of them do, a spread of 0.29 eV. By axis, it is first reached at 2.88 eV across c and 3.17 eV along c.", "Up to 10 eV, the mean ε₂, smoothed, has peaks of 12 at 4.1 eV and 5.2 at 7.8 eV.", "The mean index rises by 0.1980 from 656 to 486 nm, for an Abbe number of 7.6, which doesn't count, since with phonons the crystal would absorb some of that light across its indirect gap.", "Sunlight (AM1.5G) offers 8.3 mA/cm² above the band gap of 2.34 eV, of which a film 500 nm thick on a mirror, with no reflection at its front, absorbs 2.5 by direct transitions. With only the radiative loss of a perfect absorber with that gap, a film's efficiency would be 4.6%. With so indirect a gap a real film also absorbs with a phonon's help, as silicon does, and could be far more efficient."]}, "run_times": {"this_property": ["HSE06 single point with band energies (12 atoms, 4×4×4 k-mesh, bands at 6 k-points): 18 s on 16 vCPUs (AMD EPYC).", "r²SCAN single point with independent-particle optics, 2 runs (12 atoms, 5×5×5 k-mesh): 7 s (1 k-point for the optics, 39 empty bands) and 3.2 min (60 empty bands) on 4 vCPUs (AMD EPYC).", "Together these used 18 vCPU-minutes."]}}